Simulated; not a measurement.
{"formula": "Tm", "space_group": "P6_3/mmc", "property": "the elastic constants, and the bulk, shear and Young's moduli", "method": {"name": "small strains, starting from the crystal as relaxed in BLYP", "program": "our DFT code", "run_in": "BLYP", "as_run": ["Our DFT code strained the relaxed crystal, in BLYP."], "in_general": "The cell is strained slightly along each independent direction, its atoms are relaxed, and the elastic constants are read from the stresses, in the ground state's own method and magnetic order. The moduli are Hill's means for a dense polycrystal at 0 K. They say how a perfect crystal gives at first, and nothing of when it yields or breaks. Our DFT code, VASP or ABINIT gives the forces and stresses, and our own scripts fit the constants to them. Outside our DFT code they also relax the atoms, and they correct VASP's stress for its cutoff.", "caveats": ["Our PAW files hold the 4f electrons of Tm in the core, as those of a trivalent ion, so its 4f moments and levels are left out unless a method treats that shell by name."]}, "notes": ["Our DFT code strained the relaxed crystal, in BLYP."], "structure": {"cell": {"a": 3.595, "c": 5.562}, "sites": [["Tm", "2c", "1/3", "2/3", 0.25]], "relaxed_in": "BLYP", "starting_structure": "a measured one from the Crystallography Open Database"}, "values": {"bulk_modulus_in_GPa": 44, "shear_modulus_in_GPa": 28, "Young's_modulus_in_GPa": 70}, "notes_on_the_results": {"notes": ["Elastic constants in GPa (atoms relaxed under strains of about 2%, x along a and y in the plane of a and b): C₁₁ = 80.5, C₁₂ = 25.4, C₁₃ = 24.0, C₃₃ = 86.4, C₄₄ = 27.8.", "A polycrystal, by Hill's mean: bulk modulus 43.8 GPa, shear modulus 28.2 GPa, Young's modulus 69.7 GPa, Poisson's ratio 0.23."]}, "run_times": {"this_calculation": ["Our DFT code, BLYP relaxation in a fixed cell for the elastic constants, 2 runs (2 atoms, 7,935 k-points, 1 step): 4 to 5 s each on 4 vCPUs (AMD EPYC).", "Our DFT code, BLYP relaxation in a fixed cell for the elastic constants, 2 runs (2 atoms, 7,935 k-points, 3 steps): 16 to 27 s each on 16 vCPUs.", "Together these used 12 vCPU-minutes."]}}